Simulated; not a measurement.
{"film": "amorphous InGaZnO₄", "defect": "a doubly ionised oxygen vacancy", "series": "Oxygen vacancies in whole cells of amorphous In–Ga–Zn oxides, from film to film", "method": "Plane-wave PAW DFT in our DFT code, at the one k-point (¼, ¼, ¼) and at the film's own fixed lattice. r²SCAN found the structures, with the middle of a smooth cutoff at 330 eV in the searches and then at 540 eV. HSE06, DD-PBE0 and HISS are single points at those structures, at 510 eV. DD-PBE0 has 1/ε∞ = 0.276 of exact exchange, by the film's calculated ε∞, and HISS is a double range-separated hybrid. An even number of electrons was relaxed without spin, and then tested for a lower magnetic state in r²SCAN, but not in the hybrids. \"HSE06, relaxed\" has each structure converged again in HSE06. The search alone was at the k-point (½, ½, ½). A site is named by the metals about its O in the perfect film. A vacancy's site is the O's place that is left over when all O are matched to those by the least movement. The vacancy was relaxed at every O, and again with each near O halfway into it. Further starts came from a learned potential, which relaxed nine hard shakes at every O, and annealed the 16 lowest sites for 16 ps at up to 900 K. The neutral vacancy was relaxed at every O and about the lowest ionised forms, with metals drawn together, but had no anneal of its own, which may raise the level. A neutral form counts only if it keeps its electrons, though one that gives them to the conduction band may lie lower. A minimum or a hop wasn't kept if its atoms that move over 0.5 Å (16 or more, for a neutral form) form a chain across the cell, and so join their own images. A glass can relax for good when it's disturbed. So at low or limiting minima the defect was undone and the film relaxed, and any gain of over 0.05 eV was added back there, and at each minimum that is nearer to that film than to the first. That test can miss a gain, so a low site may still owe some of its depth to one. It can also find a gain that a form hadn't taken, which puts that form too high. A vacancy's O was put back in its own place and in other holes, 24 of them for the lowest sites. A minimum's chain across the cell was counted from the first film. But once the search had ended, up to two refused minima of charge +2 were tested further, if they lay over 0.05 eV under the lowest and had no chain as counted from a film that had relaxed for good. Each was kept if it stayed that low after more tests for a gain, and also after allowing for its change against plain vacancies in a cell four times as large. A gain that those tests found was also added back at any kept minimum that is nearer to its film than to every earlier one. The table's energies are r²SCAN single points at 540 eV on the search's structures. An O's lowest minimum may also be one that the search for hops came upon, and the low sites were searched hardest. The cell's lowest were relaxed again at 540 eV. A linear fit of ours, of the hybrids' energies to interatomic distances, then picked any further minima of charge +2 that a hybrid might put under the lowest, and up to three of those were converged too. One was passed over if it lay in another relaxed film, or if its own or a neighbour's undoing showed a gain in r²SCAN, or by that fit one of over half its depth in a hybrid. No value is the fit's. A formation energy has the Fermi level at the same method's conduction edge, with the atoms at rest, counts O from ½O₂ and H from ½H₂, and has Kumagai and Oba's correction for a charge's images, as the mean over the cell's converged structures at that charge. The level is the Fermi level at which the lowest forms that were found at the two charges tie, wherever they lie in the cell. It's counted from that edge, so one in the gap is negative. Lengths, charges and harmonic wavenumbers are r²SCAN's. In, Ga and Zn count as bonded to O within 2.65, 2.35 and 2.5 Å, and to H within 2.45, 2.2 and 2.25. A bond to O is broken or made if it passes that by 0.15 Å on both sides.", "film's_making": "The film is modelled by 8 cubic, periodic and stoichiometric cells of 168 atoms, with no surface and no hydrogen of their own. A learned potential cooled each from a melt, at 10 K/ps from 1,900 to 700 K, at no pressure. r²SCAN relaxed the cells to zero pressure, though a cube keeps a shear stress of about 1 GPa, and aged them: it put a vacancy (neutral, and +2) or a proton at each O, or a hydride beside each metal atom, relaxed, undid that and relaxed again, and kept any form that was over 0.04 eV lower with no O–O or metal–metal bond. A wider search can still find lower ones. A sputtered or ALD film isn't made so, and its structure may differ.", "known_errors": "In six cells of different compositions, r²SCAN's search for the ionised vacancy went on with more starts at every O, about 65% more hops and a longer anneal at 1,000 K, which lowered the lowest site in two, by 0.05 and 0.15 eV (2 and 10% of the long-range barrier). None of those cells was of lowered density. A minimum that is nearer to several relaxed films than to the first takes the greatest of their gains, which may be too much. At the search's own sites every method takes r²SCAN's gain, which the lowest has in about a third of the cells. Some of a site's depth in a hybrid may be a gain of the film's that r²SCAN lacks. The remaining tests were of defects at single sites in such films. Forms in five compositions were relaxed again in cells eight times as large, in r²SCAN at the lower cutoff and with no new search. Some bare vacancies then gave their electrons to the band, and fell by 0.4 to 1.5 eV (30% of r²SCAN's gap or more), so the small cell can hold forms that a film wouldn't. They were all three neutral ones whose filled level lay within 0.3 eV of the conduction edge, three of 13 from there to 0.7, and seven of nine at +1 within 0.6, but none of 13 deeper forms. With electrons kept at the defect, 39 levels moved by 0.05 eV (root mean square; 4% of that gap), and 81 formation energies by 0.06, but 20 others, in which more than five atoms move over 0.5 Å, by 0.18 (15%). At the same structures, 16 r²SCAN levels differed in VASP by 0.04 eV, and 40 formation energies by 0.07 (root mean squares; 3 and 5% of the gap). From each method's conduction edge, 29 levels lay on average 0.57 eV higher in r²SCAN than in the RPA with G₀W₀'s edge, and 0.40 higher in HSE06 (19 and 14% of G₀W₀'s gap). DD-PBE0's and HISS's differed from the RPA's by 2 and 5% of it (root mean squares), though their gaps are 17% wider.", "lab_check": "We found no measured thermodynamic level or formation energy of this defect in an amorphous film, so those and their trends with composition are unchecked. In crystalline ZnO, each method makes the vacancy deep, with no stable +1 charge, as is observed. Its filled level's depth there was 32% (1.0 eV) less than its absorption peak's energy in HSE06, which misses our bar of 0.8 eV, and 9 to 11% less in DD-PBE0 and HISS. With no bar set, 53 neutral vacancies' filled levels in amorphous InGaZnO₄ were compared with the mean optical depths of states in two sorts of transistor, which were put down to vacancies only by comparison with DFT. On average HSE06's were 17 and 31% too shallow, DD-PBE0's 36 and 13% too deep, and HISS's within 15%. HSE06's gap of amorphous InGaZnO₄ is 21% under measured ones, and DD-PBE0's and HISS's are 8 to 9% over.", "cell": {"name": "cell 7", "atoms": "In24 Ga24 Zn24 O96", "side_Å": 12.85, "film's_density_g/cm³": 5.84, "defects_per_cm³": "5e+20"}, "table_in_r²SCAN": {"columns": "the O that was taken out and its metals; after a plain relaxation, the O whose place is vacant, the furthest move of an atom in Å and the energy; and the energy of the lowest minimum that was found with the first O's place vacant. Energies are in eV, over the table's lowest.", "rows": ["72 InGaZn 72 0.9 1.28 0.29", "73 In2GaZn 73 0.2 2.37 2.15", "74 In2Ga2 74 1.0 1.49 1.49", "75 InGaZn2 75 1.1 2.46 2.46", "76 In3 76 1.5 0.88 0.20", "77 In2GaZn 77 1.0 1.91 1.91", "78 InGaZn2 78 0.9 1.23 1.07", "79 Ga3 79 0.6 3.74 3.45", "80 InGaZn2 80 0.6 3.26 3.26", "81 In2Ga2 81 0.9 1.70 1.70", "82 GaZn2 82 0.8 1.63 1.63", "83 In2GaZn 132 1.9 1.70 none", "84 Ga3Zn 125 1.6 0.28 0.28", "85 InGaZn 85 0.9 0.71 0.24", "86 InGa2Zn 86 0.9 1.43 1.33", "87 In2Ga 132 2.5 1.10 1.49", "88 Ga2Zn 88 1.1 1.90 1.90", "89 In2Zn2 89 1.7 2.76 2.13", "90 InGa2 90 0.8 2.55 2.55", "91 GaZn3 91 1.2 2.24 1.58", "92 In3Ga 92 1.1 0.79 0.56", "93 InGa2 93 1.2 1.56 1.31", "94 InGa2 94 0.8 1.11 0.58", "95 InZn3 95 1.1 2.15 1.67", "96 In3Zn 96 0.9 2.20 2.08", "97 InGaZn2 97 0.9 2.87 2.56", "98 InGaZn2 98 0.3 0.70 0.55", "99 Ga3 99 0.9 3.00 3.00", "100 GaZn2 100 1.3 2.00 1.89", "101 InGaZn 105 1.9 0.93 1.46", "102 InGa2 102 1.5 2.14 2.14", "103 In2Ga 103 1.2 1.65 1.65", "104 In3Zn 104 1.0 1.76 1.76", "105 In2Zn 105 0.5 1.11 0.88", "106 In2Ga 76 1.6 0.60 0.90", "107 In2GaZn 107 0.8 2.66 2.39", "108 InGaZn2 108 1.2 1.72 1.72", "109 In2GaZn 109 0.8 2.61 1.64", "110 InGaZn2 110 1.4 1.34 1.21", "111 Ga2Zn 111 1.2 1.86 1.57", "112 InGaZn2 112 0.8 1.32 1.32", "113 In2GaZn 113 0.9 1.61 0.85", "114 InGa2Zn 114 1.6 0.98 0.64", "115 InZn2 115 0.5 1.84 1.52", "116 In2Ga 116 0.8 1.56 1.15", "117 InGaZn 117 1.7 2.70 2.46", "118 InGa2 118 1.0 2.57 2.57", "119 In2GaZn 160 1.7 2.07 1.40", "120 InGaZn2 120 0.9 2.03 1.00", "121 In2Zn2 121 0.8 1.19 1.14", "122 InGa2 122 0.9 2.16 2.16", "123 InGaZn2 123 0.7 1.06 0.80", "124 InGaZn2 124 0.9 1.37 1.37", "125 InGaZn 125 0.8 0.22 0.21", "126 In3Ga 126 0.6 1.05 0.57", "127 In3 127 0.8 2.21 1.88", "128 InGaZn2 128 0.9 1.04 0.84", "129 Ga2Zn 129 0.9 1.68 1.04", "130 InGaZn2 85 1.7 1.72 1.36", "131 In2GaZn 81 2.6 2.05 2.83", "132 In2GaZn 132 0.7 1.10 0.83", "133 InGa2Zn 133 1.2 1.12 0.94", "134 InZn2 134 0.6 1.29 1.25", "135 In2GaZn 135 1.0 2.29 2.29", "136 InGa2 136 1.4 1.45 1.45", "137 In2GaZn 137 0.8 1.63 1.63", "138 InGaZn2 138 1.0 2.09 2.09", "139 In2Zn 139 0.5 1.96 1.96", "140 In2Ga 140 0.9 1.91 1.91", "141 Ga2Zn 141 0.9 2.58 2.01", "142 InGaZn 142 1.1 2.70 2.35", "143 InGaZn2 143 0.6 2.03 1.70", "144 InGa2Zn 125 1.6 0.98 1.75", "145 In2Ga2 145 1.0 2.05 2.05", "146 In2GaZn 146 0.6 1.71 1.70", "147 Ga2Zn 147 1.2 1.06 1.06", "148 InZn2 148 0.5 2.12 1.88", "149 InGaZn 156 1.9 0.45 1.70", "150 InGaZn2 150 1.3 1.22 1.10", "151 InGa2 151 0.6 2.16 2.16", "152 In2GaZn 152 0.8 3.06 2.72", "153 InGaZn 153 0.5 2.34 1.63", "154 In2Ga 154 1.0 1.57 1.57", "155 GaZn3 155 1.4 1.23 0.41", "156 InZn3 156 1.0 0.30 0.00", "157 InGaZn2 157 0.6 1.82 1.69", "158 In2GaZn 158 0.9 2.04 2.04", "159 InGaZn 159 0.7 2.06 2.06", "160 InGaZn 160 0.9 1.85 1.84", "161 In2GaZn 161 0.6 2.49 1.81", "162 In2Zn 92 1.9 0.79 1.53", "163 In2GaZn 163 0.8 0.84 0.69", "164 In3Zn 164 0.6 2.19 2.19", "165 In2Zn2 165 0.7 1.55 1.55", "166 In2GaZn 166 1.2 1.97 1.97", "167 In2Ga 167 0.7 2.95 2.95"], "after_a_plain_relaxation": {"mean_eV": 1.74, "standard_deviation_eV": 0.7, "mean_by_metals_eV": {"InGa2Zn": "1.12 at 4 sites", "In2Zn": "1.28 at 3 sites", "InGaZn": "1.53 at 10 sites", "In2Ga": "1.62 at 7 sites", "InGaZn2": "1.72 at 17 sites", "In2Ga2": "1.75 at 3 sites", "InZn2": "1.75 at 3 sites", "Ga2Zn": "1.82 at 5 sites", "In2Zn2": "1.83 at 3 sites", "InGa2": "1.96 at 8 sites", "In2GaZn": "2.00 at 17 sites", "In3Zn": "2.05 at 3 sites"}}}, "cell's_gap_eV": {"r²SCAN": 1.25, "HSE06": 2.35, "DD-PBE0": 3.3, "HISS": 3.25, "HSE06, relaxed": 2.42}, "lowest_at_charge_+2": [{"site": "O 156 (InZn3)", "its_metals_in_the_perfect_film_(and_how_many_O_each_has)": "Zn at 1.94 Å (4 O), Zn at 2.08 Å (6 O), In at 2.10 Å (6 O), Zn at 2.13 Å (5 O)", "film's_change": {"furthest_move": "O by 1.71 Å", "move_over_0.5_Å": "6 O, 4 Zn and 1 In", "bonds_broken": "2 In–O, 2 Ga–O and 4 Zn–O", "bonds_made": "2 In–O, 1 Ga–O and 5 Zn–O"}, "atoms_within_3.5_Å_xyz": "Zn -0.33 -0.48 2.00; O -0.57 -1.86 0.76; Zn 0.08 -2.02 -1.02; O -2.05 0.97 0.13; O 0.90 -0.49 -2.03; In 2.16 0.64 -0.51; Zn -1.19 2.21 -0.99; O 0.88 2.37 -0.99; O 2.62 -0.58 1.08; Zn -2.84 -0.39 -1.01; O 0.91 0.56 2.95; Ga -0.62 -0.19 -3.12; O -1.74 -1.41 -2.29", "formation_energy_eV": {"r²SCAN": 1.73, "HSE06": 1.83, "DD-PBE0": 2.65, "HISS": 2.74, "HSE06, relaxed": 1.92}}, {"site": "O 156 (InZn3)", "its_metals_in_the_perfect_film_(and_how_many_O_each_has)": "Zn at 1.94 Å (4 O), Zn at 2.08 Å (6 O), In at 2.10 Å (6 O), Zn at 2.13 Å (5 O)", "film's_change": {"furthest_move": "O by 1.71 Å", "move_over_0.5_Å": "8 O, 5 Zn and 1 In", "bonds_broken": "2 In–O, 2 Ga–O and 4 Zn–O", "bonds_made": "2 In–O, 2 Ga–O and 5 Zn–O"}, "atoms_within_3.5_Å_xyz": "O -0.56 -1.81 0.71; Zn -0.32 -0.51 2.03; Zn 0.16 -2.01 -1.05; In 2.14 0.67 -0.52; O -2.09 1.00 0.11; O 0.97 -0.49 -2.11; O 0.87 2.39 -0.99; Zn -1.21 2.24 -0.99; O 2.60 -0.59 1.04; Zn -2.85 -0.37 -1.05; O 0.92 0.51 2.99; Ga -0.61 -0.19 -3.12; O -1.75 -1.38 -2.33", "formation_energy_eV": {"r²SCAN": 1.82, "HSE06": 1.91, "DD-PBE0": 2.73, "HISS": 2.84, "HSE06, relaxed": 2.0}}, {"site": "O 156 (InZn3)", "its_metals_in_the_perfect_film_(and_how_many_O_each_has)": "Zn at 1.94 Å (4 O), Zn at 2.08 Å (6 O), In at 2.10 Å (6 O), Zn at 2.13 Å (5 O)", "film's_change": {"furthest_move": "O by 1.95 Å", "move_over_0.5_Å": "10 O, 5 Zn and 1 In", "bonds_broken": "3 In–O, 2 Ga–O and 7 Zn–O", "bonds_made": "3 In–O, 1 Ga–O and 10 Zn–O"}, "atoms_within_3.5_Å_xyz": "Zn -0.52 -0.28 1.73; O -1.66 0.84 0.37; In 2.13 0.58 -0.60; O -0.53 -2.06 0.85; Zn 0.06 -2.10 -1.04; O 0.92 -0.61 -2.08; O 0.88 2.24 -1.16; Zn -2.63 -0.36 -0.86; O 2.59 -0.58 1.03; Zn -1.05 2.67 -0.16; O 0.80 0.61 2.84; O -1.68 -1.44 -2.25; Ga -0.58 -0.27 -3.19", "formation_energy_eV": {"r²SCAN": 1.86, "HSE06": 1.84, "DD-PBE0": 2.65, "HISS": 2.66, "HSE06, relaxed": 1.94}}, {"site": "O 125 (InGaZn)", "its_metals_in_the_perfect_film_(and_how_many_O_each_has)": "Ga at 1.88 Å (5 O), Zn at 1.93 Å (5 O), In at 2.13 Å (6 O)", "film's_change": {"furthest_move": "Zn by 1.31 Å", "move_over_0.5_Å": "2 Zn, 6 O and 1 In", "bonds_broken": "4 In–O and 5 Zn–O", "bonds_made": "3 In–O and 3 Zn–O"}, "atoms_within_3.5_Å_xyz": "O 1.26 -1.36 -0.59; Zn 0.41 -0.95 1.77; O -1.13 0.17 1.89; Ga 0.11 -0.96 -2.07; O -0.37 0.80 -2.12; In 0.40 2.28 -0.87; O 0.66 2.54 1.14; O 2.52 1.30 -0.49; Ga 2.93 -0.47 -0.82; O -3.11 -0.26 -0.20; O -1.35 -2.06 -1.95; O -0.08 -2.92 1.38; Zn 2.28 1.65 1.73; O -1.77 2.75 -0.49; Ga -2.91 -0.13 1.63; O 1.32 0.30 3.05; In -1.35 2.56 1.74; Ga 1.14 -3.21 -0.04", "formation_energy_eV": {"r²SCAN": 1.93, "HSE06": 2.25, "DD-PBE0": 3.12, "HISS": 3.43, "HSE06, relaxed": 2.32}}], "lowest_at_charge_0,_from_216_starts": [{"site": "O 85 (InGaZn)", "trapped_electrons": {"of_the_highest_filled_level": "In with 3 O has 25% (and gains 0.73 e), Zn with 3 O has 19% (and gains 0.38 e)", "closest_of_those_metals": "In–Zn at 2.58 Å, against 3.61 in the perfect film"}, "film's_change": {"furthest_move": "O by 0.82 Å", "move_over_0.5_Å": "3 O, 1 In and 1 Zn", "bonds_broken": "3 In–O and 1 Zn–O", "bonds_made": "1 In–O, 1 Ga–O and 1 Zn–O"}, "atoms_within_3.5_Å_xyz": "In 1.31 -0.17 0.13; Zn -1.06 -0.36 1.13; Ga -1.37 0.54 -1.72; O 0.20 1.48 -1.81; O -2.39 0.88 -0.17; O 1.78 1.97 0.42; O -1.04 -1.22 -2.25; O -0.49 0.77 2.73; O 2.35 -0.44 -1.65; Ga 0.58 2.85 -0.67; O -2.38 -1.68 1.23; O 2.66 -0.86 1.69; O -0.65 3.37 0.63", "formation_energy_eV": {"r²SCAN": 2.66, "HSE06": 2.44, "DD-PBE0": 2.5, "HISS": 2.88, "HSE06, relaxed": 2.45}}, {"site": "O 126 (In3Ga)", "trapped_electrons": {"of_the_highest_filled_level": "In with 3 O has 25% (and gains 0.79 e), In with 5 O has 11% (and gains 0.30 e)", "closest_of_those_metals": "In–In at 3.00 Å, against 3.51 in the perfect film"}, "film's_change": {"furthest_move": "O by 1.64 Å", "move_over_0.5_Å": "6 O, 2 Zn, 1 In and 1 Ga", "bonds_broken": "3 In–O and 4 Zn–O", "bonds_made": "2 In–O, 2 Ga–O and 2 Zn–O"}, "atoms_within_3.5_Å_xyz": "O -0.64 0.83 -1.53; O 1.93 0.42 0.77; Ga 1.22 -1.10 1.57; In -1.43 -1.21 -1.33; In 1.38 1.47 -1.12; O -0.28 -0.42 2.43; O -2.82 0.05 -0.19; In -2.24 -0.16 1.83; O 1.36 -2.55 0.41; O 0.24 -1.96 -2.19; O -1.53 -2.52 0.39; O 0.68 2.88 0.40; Ga -2.59 1.66 -1.16; O 2.93 0.15 -1.64; O -1.59 1.99 2.22", "formation_energy_eV": {"r²SCAN": 2.7, "HSE06": 2.33, "DD-PBE0": 2.36, "HISS": 2.65, "HSE06, relaxed": 2.34}}], "level_(+2/0)_from_the_conduction_edge_eV": {"r²SCAN": 0.47, "HSE06": 0.25, "DD-PBE0": -0.14, "HISS": 0.0, "HSE06, relaxed": 0.21}, "methods_agree_on_its_sign": false, "notes": ["The defect was undone at 67 minima of charge +2, and gains of up to 0.61 eV were added back at 76 of all 569."], "run_times": ["rough r²SCAN relaxations of a search, in our DFT code, 89 runs (167 atoms): 121 to 1,149 s each on 4 vCPUs (AMD EPYC, Intel Xeon).", "relaxations with a learned potential, and not DFT, 2 runs (167 atoms): 88 to 100 s each on one shared H100.", "anneals by molecular dynamics, and relaxations with a learned potential, and not DFT, 2 runs (167 atoms): 316 to 389 s each on one shared H100.", "r²SCAN single points at the search's sites, with the search for lower states, in our DFT code, 7 runs (167 atoms): 48 to 107 s each on one H200.", "rough r²SCAN relaxations of a search, in our DFT code, 27 runs (167 atoms): 29 to 62 s each on one H200.", "r²SCAN relaxation and single point, in our DFT code, 8 runs (167 to 168 atoms): 13 to 19 s each on one H200.", "single points in HSE06, DD-PBE0, HISS, with the search for lower states, in our DFT code, 16 runs (167 to 168 atoms): 36 to 72 s each on one H200.", "HSE06 relaxation and single point, in our DFT code, 8 runs (167 to 168 atoms): 21 to 30 s each on one H200.", "rough r²SCAN relaxations of a search, in our DFT code (168 atoms): 43 s on 8 vCPUs (AMD EPYC).", "single points in r²SCAN, HSE06, DD-PBE0, HISS, with the search for lower states, in our DFT code (168 atoms): 134 s on one H200.", "single points in HSE06, with the search for lower states, in our DFT code (168 atoms): 43 s on one H200.", "the whole cell's rough r²SCAN force constants, by finite differences, in our DFT code, 13 runs (167 atoms): 109 to 158 s each on one H200.", "r²SCAN saddle search and single point, in our DFT code, 8 runs (167 atoms): 13 to 18 s each on one H200.", "HSE06 saddle search and single point, in our DFT code, 8 runs (167 atoms): 27 to 66 s each on one H200.", "the molecule O₂ in each method, in our DFT code (2 atoms): 231 s on 8 vCPUs (AMD EPYC).", "r²SCAN saddle search and single point, in our DFT code, 2 runs (167 atoms): 390 to 667 s each on 8 vCPUs (Intel Xeon).", "single points in HSE06, DD-PBE0, HISS, with the search for lower states, in our DFT code, 2 runs (167 atoms): 46 to 47 s each on one H100.", "HSE06 saddle search and single point, in our DFT code, 2 runs (167 atoms): 31 to 39 s each on one H100.", "the whole cell's rough r²SCAN force constants, by finite differences, in our DFT code, 2 runs (167 atoms): 130 to 136 s each on one H100."]}